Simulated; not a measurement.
{"property": "capture of carriers at a defect's level", "host": "Hf₀.₅Zr₀.₅O₂ in hafnia's polar orthorhombic form, with Hf and Zr in alternate (001) planes", "formula": "HfZrO4", "space_group": "Pc", "defect": "Si on a site of Hf next to Ta on a site of Hf", "symbol": "Si_Hf–Ta_Hf", "level": "(0/-1)", "method": "Every value is calculated by DFT, and not measured, in our plane-wave PAW DFT code. Each is under its method's name: the screened hybrid HSE06; DD-r²SCAN, which is r²SCAN with a share of 1/ε∞ = 0.205 of unscreened exact exchange; the middle-range hybrid HISS; or plain r²SCAN, whose gap is too narrow. The cell has 144 sites, on r²SCAN's lattice, with one mean-value k-point and smooth cutoffs centred on 510 eV (HSE06 and HISS) and 540 eV (DD-r²SCAN and r²SCAN). Each charge's start came from a search of many sites, shapes and spins in r²SCAN and HSE06, on an earlier build. HSE06 relaxed those starts. To find two states that a downhill path joins, one charge's structure is then given the other charge and relaxed. Each method relaxed both states at those spins, and followed each along the line through the minima, with closed shells kept unpolarised. Lower electronic states were searched for at both minima's structures, and not at the other points. The points take a looser SCF tolerance than the default, which moved a test's energy by under 0.2 meV. Where the carrier leaves its orbital on the defect, the difference of the two curves is extended as a straight line. Levels have Kumagai and Oba's correction (Phys. Rev. B 89, 195205), and count from that method's own band edges. The ions beyond the cell are added, as a second vibration that a point charge displaces, to the relaxation energies, Huang–Rhys factors, light, barriers and cross-sections. Cross-sections follow Alkauskas, Yan and Van de Walle (Phys. Rev. B 90, 075202), on each method's anharmonic curves. All take HSE06's electron–phonon coupling with the bands within 26 meV of the edge, uncorrected for the cell's charge, and a point charge's Sommerfeld factor at HSE06's harmonic mean mass. That analysis is by our own code. There is no spin–orbit coupling, dispersion term, vibrational entropy or narrowing of the gap by vibrations.", "lab_check": {"result": "This kind missed most of the marks that were set before it was compared with measurements. Only its levels passed. The figures are HSE06's, mostly for Si, Ge and GaN, and no gate oxide or silicon nitride was checked.", "levels": "Passed in HSE06 and DD-r²SCAN, and missed in the other two. 55 of 57 were found, and missed by 0.13 eV on average (10% of the gap), and by up to 0.67. DD-r²SCAN's missed by 0.13, HISS's by 0.18 and r²SCAN's by 0.28. Differences within a host missed by 0.14 eV, which is 90% of their mean size, though those over 0.2 eV had the right sign in 93% of pairs. The only three in oxides (Ga₂O₃ and ZnO) were all about 0.4 eV too shallow (34 to 71% of their depth). HSE06's gaps of GaN and AlN are 8% too narrow, and the other hybrids' 5 to 16% too wide. Oxides' gaps may be further off.", "relaxation_energies": "Missed. 20 were too large by 0.17 eV on average (53% of the measured mean), as an offset and not a factor, and the other hybrids' were larger still. In GaN about 0.07 eV of that comes from how the measured ones are defined. Changes within a host were good to 28%, and those over 0.1 eV had the right sign in 96% of pairs. Ten phonon energies were 37% too low, largely as they leave out the ions beyond the cell.", "light": "Missed. All 16 energies were too low, by 0.45 eV on average (17%; DD-r²SCAN's missed by 12% and HISS's by 11%) and by up to 1.3 in ZnO, though changes over 0.2 eV within a host all had the right sign. Ten widths in GaN were within 11% on average, but their order was unreliable.", "cross_sections": "Missed badly. 30 of 44 got a value. The 16 that release under three times their relaxation energy were off by a median factor of 10, and by up to 10⁵. The other 14 were off by a median factor of about 6,000, and by up to 10¹⁰ or more, nearly all too low, as were all 7 at attractive centres.", "barriers": "Missed. The cross-sections' own had a value for only 11, which missed by 0.02 eV on average, or as much as their size. Of the 16 classical barriers on the curves, 8 were under 0.1 eV, and the rest were 0.12 to 2.3 eV. So a high barrier or a small cross-section here doesn't show that the real capture is slow."}, "known_error": "A random sample, of 69 levels of 25 defects, was repeated in HSE06 in a cell about twice as large, at one k-point. In gaps over 2 eV the levels moved by 0.3% of the gap on average, the relaxation energies by 1.5% of their mean and the barriers by 5% of theirs. In narrower gaps those were 1.3%, 7% and 27%, the last mostly in a few cases. Cross-sections typically moved under twofold, but at worst by over 10⁵ (in Ge). By the later, fuller set of those repeats, about one in nine distances between the minima, and one in seven Huang–Rhys factors, moved by 10% or more. Searching 26 crossings in all coordinates changed their barriers by about 20% of their mean, and lowered 5 by over 0.1 eV. In a small cell, VASP's HSE06 repeated 172 sums of the two relaxation energies to 0.3% of their mean in the wider gaps, and to 0.5% in the narrower. In one more it ended in another electronic state, and was 55% higher. A barrier that rests on an extended curve is rough. Searching 61 defects again, with three times the random moves, found a lower state at 7 of their 183 stable charges (4%).", "definitions": "Q is the mass-weighted distance along the straight line from the higher charge's minimum (x = 0) to the lower's (x = 1). A charge's relaxation energy is its energy at the other's structure above its own minimum. Its phonon energy is from the cell's curvature along Q about that minimum, and its Huang–Rhys factor counts the phonons in its relaxation. A barrier on the curves is the least classical energy at which the two states meet, with the carrier at its band's edge. Tunnelling or a crossing off the line can make a real activation energy far lower, and a repulsive centre's field adds to it. Marcus's is (released − λ)²/4λ, for the mean relaxation energy λ, where the two are within twofold. A capture is inverted if it releases more than the final charge's relaxation energy. Light's energies are vertical ones, between the level and that band's edge. They're given where they lie in the gap and both charges keep the carrier on the defect, and don't show that it glows. A width is at half height, for a Gaussian. It takes one vibration along the line for all those in the cell, and so is narrower than they would give wherever soft and stiff ones both take part. A cross-section is for direct capture by many phonons alone, into one final structure, and is the coefficient over √(3kT/m), with the density-of-states mass. It leaves out capture through excited or hydrogen-like states, other vibrations, Auger capture and light, so a real one can be far larger. The carrier is taken to be in its band, though many oxides trap holes by themselves. A host's atom between the sites, with an empty site beside it, has sometimes just swung aside by about 1 Å, with its bonds whole. A small v is a vacancy.", "notes_with_values_in_HSE06_unless_they_name_another_method": ["In this host HSE06 traps a hole with no defect, about 0.35 eV from its band's edge. So a defect binds one only by as much as its level is deeper than that.", "Some of these results are doubtful; see the notes after them."], "band_gap_eV": {"HSE06": 5.62, "DD-r²SCAN": 6.33, "HISS": 6.49, "r²SCAN": 4.47}, "level_above_valence_band_eV": {"HSE06": 5.58, "DD-r²SCAN": 6.05, "HISS": 6.42, "r²SCAN": 4.64}, "distance_between_the_minima_u½Å": {"HSE06": 4.17, "DD-r²SCAN": 2.92, "HISS": 2.06, "r²SCAN": 3.46}, "longest_move_of_an_atom_Å": {"HSE06": 0.28, "DD-r²SCAN": 0.22, "HISS": 0.16, "r²SCAN": 0.26}, "part_of_each_relaxation_energy_from_ions_beyond_the_cell_eV": 0.29, "states": [{"charge": 0, "net_spin_μB": 1, "structure_in_HSE06": "One Ta lies on a 7-fold site of Hf, with 7 O at 1.95 to 2.39 Å. One Si lies 0.66 Å from a 7-fold site of Hf, with 4 O at 1.64 to 1.69 Å. Those two atoms are 4.16 Å apart.", "relaxation_energy_eV": {"HSE06": 1.14, "DD-r²SCAN": 0.97, "HISS": 0.94, "r²SCAN": 0.84}, "phonon_energy_meV": {"HSE06": 24, "DD-r²SCAN": 29, "HISS": 38, "r²SCAN": 22}, "Huang_Rhys_factor": {"HSE06": 39.0, "DD-r²SCAN": 27.0, "HISS": 21.0, "r²SCAN": 28.0}}, {"charge": -1, "net_spin_μB": 0, "structure_in_HSE06": "One Ta lies on a 7-fold site of Hf, with 7 O at 1.96 to 2.23 Å. One Si lies 0.67 Å from a 7-fold site of Hf, with 4 O at 1.64 to 1.69 Å. Those two atoms are 4.10 Å apart.", "relaxation_is_a_rough_one_from_an_extended_curve_in": "DD-r²SCAN, HISS and r²SCAN", "relaxation_energy_eV": {"HSE06": 0.74, "DD-r²SCAN": 0.8, "HISS": 0.75, "r²SCAN": 0.61}, "phonon_energy_meV": {"HSE06": 22, "DD-r²SCAN": 22, "HISS": 31, "r²SCAN": 19}, "Huang_Rhys_factor": {"HSE06": 24.0, "DD-r²SCAN": 27.0, "HISS": 18.0, "r²SCAN": 21.0}}], "electron_capture": {"reaction": "Si_Hf–Ta_Hf(0) + e⁻ → Si_Hf–Ta_Hf(-1)", "centre": "neutral", "energy_released_eV": {"HSE06": 0.04, "DD-r²SCAN": 0.28, "HISS": 0.08, "r²SCAN": -0.17}, "barrier_rests_on_an_extended_curve_in": "DD-r²SCAN and HISS", "barrier_on_the_curves_eV": {"DD-r²SCAN": 0.09}, "Marcus's_barrier_eV": {"HSE06": 0.22, "DD-r²SCAN": 0.1, "HISS": 0.17, "r²SCAN": 0.28}, "absorbed_light_that_frees_the_carrier_eV": {"HSE06": 1.18, "DD-r²SCAN": 1.25, "HISS": 1.01, "r²SCAN": 0.66}, "direct_multiphonon_cross_section_at_300_K_cm²": {"HSE06": 3.2e-19, "DD-r²SCAN": 1.1e-16, "HISS": 3.1e-18, "r²SCAN": 6e-20}, "its_range_among_the_hybrids_in_decades": 2.5, "in_HSE06": {"coupling_eV_per_u½Å": 0.012, "coupling_taken_at": "Si_Hf–Ta_Hf(-1)", "Sommerfeld_factor_at_300_K": 1.0, "coefficient_at_300_K_cm³_per_s": 2.8e-12, "cross_section_cm²": {"150 K": 3.3e-22, "450 K": 4.2e-18}, "its_activation_energy_near_300_K_eV": 0.2}}, "hole_capture": {"reaction": "Si_Hf–Ta_Hf(-1) + h⁺ → Si_Hf–Ta_Hf(0)", "centre": "attractive", "energy_released_eV": {"HSE06": 5.58, "DD-r²SCAN": 6.05, "HISS": 6.42, "r²SCAN": 4.64}, "barrier_rests_on_an_extended_curve_in": "HISS", "barrier_on_the_curves_eV": {"HSE06": "over 2.5", "DD-r²SCAN": "over 2.5", "HISS": "over 2.5", "r²SCAN": "over 2.5"}, "Marcus's_barrier_eV": {"HSE06": "over 2.5", "DD-r²SCAN": "over 2.5", "HISS": "over 2.5", "r²SCAN": "over 2.5"}, "emitted_light_eV": {"HSE06": 4.44, "DD-r²SCAN": 5.08, "HISS": 5.48, "r²SCAN": 3.8}, "its_width_at_0_K_eV": {"HSE06": 0.47, "DD-r²SCAN": 0.46, "HISS": 0.51, "r²SCAN": 0.44}, "doubts_on_the_cross_section": "In HSE06 the capture releases over three times its relaxation energy, where one vibration gives far too little, and other routes usually take over. An attractive centre often captures much faster through its hydrogen-like states.", "direct_multiphonon_cross_section_at_300_K_cm²": {"HSE06": "under 1e-24", "DD-r²SCAN": "under 1e-24", "HISS": "under 1e-24", "r²SCAN": "under 1e-24"}, "in_HSE06": {"coupling_eV_per_u½Å": 0.011, "coupling_taken_at": "Si_Hf–Ta_Hf(-1)", "Sommerfeld_factor_at_300_K": 9.0}}, "agreement_between_methods": {"the_level_lies": {"in the gap's upper half": "HSE06, DD-r²SCAN and HISS", "outside the gap": "r²SCAN"}, "the_lower_barrier_on_the_curves_is": {"the electron's": "HSE06, DD-r²SCAN, HISS and r²SCAN"}, "the_electron's_capture_is": {"not inverted": "HSE06, DD-r²SCAN, HISS and r²SCAN"}, "the_hole's_capture_is": {"inverted": "HSE06, DD-r²SCAN, HISS and r²SCAN"}, "range_of_λ_among_the_hybrids_as_percent_of_its_mean": 11}, "atoms_in_HSE06": {"orbital_that_takes_the_carrier": "By Löwdin's projections at x = 0.5 and one k-point, which can make like atoms differ, it has 41% on Ta1 (mostly d), 16% on Zr2 (mostly d) and 8% on Hf1 (mostly d), and 9% on the half of the atoms that is furthest from the defect.", "bonds_and_near_distances_that_change_most_Å_from_0_to_-1": ["Zr4–O13 3.217 → 2.906", "O11–Ta1 2.392 → 2.232", "O8–Zr3 2.201 → 2.051", "Hf1–O14 2.290 → 2.411", "Zr2–O15 2.221 → 2.332", "O9–Ta1 2.138 → 2.041"], "columns": "atom | place at x = 0, in Å from the defect's middle | move to x = 1, in Å | moments at x = 0 and 1, in μB | Bader charges likewise", "nearest_atoms": ["Ta1 | -1.51 -1.42 0.12 | -0.05 0.16 0.01 | 0.69 0.00 | 2.71 2.66", "Si1 | 1.51 1.42 -0.12 | 0.01 0.01 -0.02 | 0.00 0.00 | 3.27 3.28", "O1 | 0.32 2.39 -0.71 | 0.00 -0.01 -0.01 | 0.00 0.00 | -1.56 -1.56", "O2 | 2.91 2.09 -0.73 | 0.01 0.00 -0.02 | 0.00 0.00 | -1.53 -1.53", "O3 | 1.66 1.85 1.49 | 0.01 -0.02 -0.02 | 0.00 0.00 | -1.55 -1.56", "O4 | 1.79 0.03 -1.03 | 0.02 -0.01 0.01 | 0.00 0.00 | -1.54 -1.55", "O5 | -0.76 -0.37 -1.34 | 0.02 0.10 -0.01 | 0.01 0.00 | -1.29 -1.29", "O6 | -2.43 -3.06 -0.70 | 0.00 0.05 0.05 | 0.03 0.00 | -1.37 -1.37", "O7 | -0.97 -2.47 1.82 | -0.03 -0.02 -0.01 | 0.01 0.00 | -1.35 -1.34", "O8 | -2.95 -0.51 1.35 | -0.10 -0.24 0.08 | 0.03 0.00 | -1.38 -1.42", "O9 | -0.36 -0.10 1.35 | 0.05 -0.10 0.00 | 0.03 0.00 | -1.32 -1.32", "O10 | 0.20 -2.48 -0.64 | -0.01 0.07 0.03 | 0.02 0.00 | -1.35 -1.35", "O11 | -3.23 -0.39 -1.18 | 0.04 -0.06 0.02 | 0.01 0.00 | -1.35 -1.37", "O12 | 2.50 -0.55 1.43 | 0.01 -0.02 0.03 | 0.00 0.00 | -1.34 -1.34", "Zr1 | 0.80 -1.37 2.52 | 0.02 -0.05 0.04 | 0.02 0.00 | 2.73 2.73", "Zr2 | -1.82 0.86 2.55 | -0.02 -0.07 -0.09 | 0.03 0.00 | 2.73 2.46", "Hf1 | -4.18 0.91 0.08 | 0.12 -0.02 0.04 | 0.01 0.00 | 2.78 2.63", "O13 | -2.40 1.94 -0.66 | -0.07 0.15 -0.22 | 0.00 0.00 | -1.37 -1.39", "Zr3 | -4.49 -1.45 2.61 | -0.05 -0.02 0.03 | 0.01 0.00 | 2.74 2.71", "O14 | -5.80 -0.10 -1.19 | 0.01 -0.03 -0.03 | 0.00 0.00 | -1.38 -1.38", "O15 | -2.40 1.93 4.41 | -0.02 0.02 -0.01 | 0.00 0.00 | -1.38 -1.38", "Zr4 | -4.46 3.62 -2.47 | 0.02 -0.05 0.04 | 0.00 0.00 | 2.74 2.74"]}, "curves_in_HSE06": {"columns": "x | Q in u½Å | the cell's energy in eV above its own minimum, of Si_Hf–Ta_Hf(0) | of Si_Hf–Ta_Hf(-1). Brackets mark a point that the curve leaves out, as one charge's electrons are changing their state there or before it, and a dash one that wasn't obtained.", "points": ["-1.33 | -5.54 | 2.605 | –", "-0.99 | -4.12 | 1.407 | –", "-0.67 | -2.78 | 0.614 | –", "-0.37 | -1.53 | 0.179 | (0.645)", "0.00 | 0.00 | 0.000 | (0.458)", "0.25 | 1.04 | 0.068 | 0.340", "0.50 | 2.08 | 0.244 | 0.185", "0.75 | 3.13 | 0.498 | 0.054", "1.00 | 4.17 | 0.850 | 0.000", "1.42 | 5.90 | 1.783 | 0.203", "1.70 | 7.07 | 2.737 | 0.627", "2.01 | 8.36 | 4.128 | 1.421", "2.32 | 9.66 | 5.925 | 2.618"]}, "host_crystal": {"primitive_cell_Å": ["0.0000 5.0511 0.0000", "-0.0077 0.0000 5.0781", "5.2654 0.0000 -0.0080"], "supercell_matrix": [[-2, 1, -1], [1, -2, -1], [-1, -2, 1]], "nearest_image_Å": 12.5, "means_over_directions_in_r²SCAN": {"optical_permittivity": 4.88, "static_permittivity": 23.6, "mean_longitudinal_optical_phonon_meV": 83}, "masses_of_one_band_and_valley_in_HSE06": {"electron": {"density_of_states": 1.8, "harmonic_mean": 1.8}, "hole": {"density_of_states": 2.5, "harmonic_mean": 1.7}}}, "notes_on_the_results": {"notes_with_values_in_HSE06_unless_they_name_another_method": ["Si_Hf–Ta_Hf(0) is never the lowest charge (a negative U), by at least 0.08 eV: +1 and -1 are equal at 4.81 eV from the valence band's edge.", "This Si_Hf–Ta_Hf(-1) lies 0.85 eV above the lowest that was found at that charge, and so is metastable. The level between the two charges' lowest states is at 4.73 eV from the valence band's edge.", "At the other charge's structure Si_Hf–Ta_Hf(-1) has a lower electronic state than the one whose values are given: by 0.40 eV in HSE06 (net spin 2 μB).", "In HSE06 the carrier changes its orbital on the defect between the minima. The curves keep to one orbital, so barriers beyond that change are less sure.", "In r²SCAN the level lies outside the gap, so one of the two charges would give up its carrier to a band.", "With no defect, this host traps electrons in HSE06, and this level is little deeper than that, if at all. "]}, "run_times": ["HSE06 relaxation and search for lower electronic states in our DFT code, 4 runs (144 atoms): 32 to 74 s each on one H100.", "HSE06 in our DFT code: both charges' relaxations, the points of both curves, and the searches for lower electronic states (144 atoms): 290 s on one H100.", "HSE06 relaxation of the perfect supercell, and band edges in the primitive cell, in our DFT code (144 atoms): 24 s on one H200.", "HSE06 electron–phonon couplings with the band edges in our DFT code (144 atoms): 74 s on one H100.", "DD-r²SCAN in our DFT code: both charges' relaxations, the points of both curves, and the searches for lower electronic states (144 atoms): 564 s on one H100.", "DD-r²SCAN relaxation of the perfect supercell, and band edges in the primitive cell, in our DFT code (144 atoms): 24 s on one H200.", "HISS in our DFT code: both charges' relaxations, the points of both curves, and the searches for lower electronic states (144 atoms): 572 s on one H100.", "HISS relaxation of the perfect supercell, and band edges in the primitive cell, in our DFT code (144 atoms): 34 s on one H200.", "r²SCAN in our DFT code: both charges' relaxations, the points of both curves, and the searches for lower electronic states (144 atoms): 1,173 s on 32 vCPUs (Intel Xeon 6975P-C).", "r²SCAN relaxation of the perfect supercell, and band edges in the primitive cell, in our DFT code (144 atoms): 17 s on 32 vCPUs (AMD EPYC)."]}